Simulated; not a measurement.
{"property": "core-level binding energies and their shifts (XPS)", "surface": "bare Cu(111)", "species": "CdMe2 (dimethylcadmium), after a reaction on the surface. It is split into CH3Cd (bonded to the surface's Cu) and CH3 (bonded to the surface's Cu). Within the adsorbate 1 Cd–C bond opened.", "structure_from": "r²SCAN+rVV10 in our DFT code relaxed it, after a search with a learned potential. That search was for the whole adsorbate and met this product on the way, so other products may lie lower, and the barrier to it wasn't calculated. In that functional it lies at -1.68 eV from the clean slab and the free adsorbate.", "series": ["Core levels of the products of the adsorption of CdMe2 on the metals, nitrides and oxides that meet in selective deposition, changing the surface"], "slab": "The slab was cut from the bulk crystal, with 4 atomic layers. The lowest 2 are held at the bulk's places. Here its cell has 64 Cu, Cd, 2 C and 6 H in all, on 0.88 nm², which makes 1.14 of the added species per nm².", "definition": "A binding energy is the energy that takes one electron out of that atom's core shell, with the other electrons relaxed and the nuclei held, as in the main line of an X-ray photoelectron spectrum (XPS). It counts from the Fermi level. For a shift from a gas, the clean face's work function is added. A shift is this line less the other, so that a positive one is a higher binding energy. Its initial-state part is the change in the depth of the shell's Kohn–Sham level without a hole, and its final-state part is the rest, which is negative where the hole is better screened. Satellites, multiplets and vibrations are left out.", "method": "Plane-wave PAW DFT in VASP 6.6.1, in r²SCAN, RPBE and PBEsol, all on that one structure, with a cutoff of 450 eV, real-space projectors, Gaussian smearing of 0.15 eV, a shifted 4×4 mesh, and the Coulomb kernel cut off across the vacuum. The PAW files are Cu, Cd, C and H. Each energy is the difference of two self-consistent total energies, with and without the hole (ΔSCF). The hole is spherical and has no spin, and the rest of the core is frozen. The runs have no spin. The electron goes to the Fermi level. Our own classical correction, for a charge and its mirror image with the calculated dipole, takes out the repulsion of the hole's periodic images. Charges are Bader's, from critic2, and count the hole's own. They're only a rough guide to a shift, since a hole makes its atom's basin swell, and the border between two atoms of one element moves easily. So a species' gain of Bader electrons overstates what the hole draws from the slab, most of all where its atom is bonded to the surface. A bond here is a distance within about 0.4 Å of the sum of two covalent radii.", "scale": "The calculation gives only differences, so each functional is made to match one measured line of each element, which no shift depends on: Cd 3d5/2 at 405.2 eV from the Fermi level in cadmium (as given by the X-Ray Data Booklet); C 1s at 290.84 eV in CH4 gas (as given by Wang and Chong, 2025); Cu 2p3/2 at 932.7 eV from the Fermi level in copper (as given by the X-Ray Data Booklet).", "known_errors": "Our lab check was on faces of metals, clean and with atoms or small molecules. r²SCAN missed 19 measured shifts of the substrate's own top atoms by 0.07 eV on average, or 20% of their mean size (RPBE by 0.06 eV and PBEsol by 0.06 eV), and by 0.1 at most, and had the right sign in 15 of the 15 of 0.2 eV or more. It missed 34 binding energies by 0.20 eV on average, or 0.05% (RPBE by 0.26 eV and PBEsol by 0.27 eV), and by 0.7 at most. In a change of those from one species or surface to another it missed by 0.29 eV, or 23% of the changes' mean size. That met our own marks. It had no case like this one, with such a species on this sort of substrate, so these values' errors may be larger. The scale of Cd is set in a metallic crystal, and carries over to other materials less well. On such scales r²SCAN's binding energies of gases were off from measurements by -0.1 to +0.1 eV for Sn, -1.2 to -0.3 eV for Ti, -1.1 to -0.3 eV for Cr, +0.3 to +0.4 eV for Fe and +0.2 to +0.9 eV for Co (at most 0.3%), and no other element was tested. A distance between such a line and another element's has that error too, and shifts between like compounds should be surer. On the molecules by which we chose the PAW files, r²SCAN's shifts differed on average from those of all-electron PySCF, whose whole core relaxes, by 0.03 eV for Cd (2%; 3 molecules; 0.10 eV in the final-state part alone), 0.05 eV for C (1%; 10 molecules; 0.03 eV in the final-state part alone) and 0.09 eV for Cu (16%; 3 molecules; 0.10 eV in the final-state part alone). In tests on Al, Cu or Ru, a line moved by 0.02 eV on average and 0.07 at most with the holes twice as far apart, at the same coverage (6 holes, in PBEsol); by 0.01 eV on average and 0.02 at most with a finer k-mesh (6 holes, in PBEsol); by 0.04 eV on average and 0.14 at most with a cutoff of 600 eV and exact projectors (6 holes, in r²SCAN). At the top of a tall species the holes' distance moved one by 0.11 eV. No thicker slab of a metal was tested. No shift of a surface species from a free molecule was checked against measurements, and such a one also has the error of the face's vacuum level. The lines are for this coverage, and include the field of the species in the other cells. In three PBEsol tests outside metals, a quarter of the coverage moved a line by 0.14 to 0.37 eV, or 14 to 27% of the species' change to the vacuum level. A line also depends on its structure: bonds 0.02 Å shorter moved one molecule's Hf 4f by 0.22 eV.", "substrate": {"about": "Its own lines are of a hole in a supercell of 64 atoms of the bulk crystal, at the slab's calculated lattice. The scales' crystals have lattices of their own, so even a pure metal's line can differ a little from the one that sets its scale.", "binding_energy_eV": {"Cu 2p3/2": {"r²SCAN": 932.8, "RPBE": 932.81, "PBEsol": 932.81}}, "clean_face's_work_function_eV": {"r²SCAN": 4.85, "RPBE": 4.61, "PBEsol": 4.92}, "work_function_with_the_species_in_r²SCAN_eV": 4.57}, "lines": [{"line": "Cd 3d5/2", "atom": "Cd1", "which_is": "Cd in CH3Cd, bonded to C, and to 3 Cu of the surface", "atoms_like_it_with_itself": 1, "bond_lengths_ang": {"C": [2.14], "surface Cu": [2.6, 2.67, 2.69]}, "height_over_the_clean_face's_outermost_heavy_atom_ang": 2.2, "binding_energy_eV": {"r²SCAN": 404.64, "RPBE": 404.71, "PBEsol": 404.72}, "shifts": [{"from": "free CdMe2's Cd bonded to 2 C", "eV": {"r²SCAN": -2.23, "RPBE": -2.34, "PBEsol": -2.18}, "initial-state_part_in_r²SCAN_eV": 0.77, "final-state_part_in_r²SCAN_eV": -3.0}], "in_r²SCAN": {"bader_charge_without_and_with_the_hole_e": [0.49, 0.76], "species'_gain_of_bader_electrons_with_the_hole": 0.78, "correction_for_the_hole's_images_already_included_eV": -0.01}}, {"line": "C 1s", "atom": "C2", "which_is": "C in CH3, bonded to 3 H, and to 3 Cu of the surface", "atoms_like_it_with_itself": 1, "bond_lengths_ang": {"H": [1.1, 1.1, 1.1], "surface Cu": [2.19, 2.21, 2.22]}, "height_over_the_clean_face's_outermost_heavy_atom_ang": 1.7, "binding_energy_eV": {"r²SCAN": 283.59, "RPBE": 283.7, "PBEsol": 283.74}, "shifts": [{"from": "free CdMe2's C bonded to 3 H and Cd", "eV": {"r²SCAN": -0.91, "RPBE": -1.04, "PBEsol": -0.85}, "initial-state_part_in_r²SCAN_eV": 1.97, "final-state_part_in_r²SCAN_eV": -2.88}], "in_r²SCAN": {"bader_charge_without_and_with_the_hole_e": [-0.39, -1.22], "species'_gain_of_bader_electrons_with_the_hole": 0.66, "correction_for_the_hole's_images_already_included_eV": -0.01}}, {"line": "C 1s", "atom": "C3", "which_is": "C in CH3Cd, bonded to 3 H and Cd", "atoms_like_it_with_itself": 1, "bond_lengths_ang": {"H": [1.09, 1.09, 1.09], "Cd": [2.14]}, "height_over_the_clean_face's_outermost_heavy_atom_ang": 4.3, "doubt": "With a hole in every cell the work function is under 2 eV, so the species probably draws too many electrons. In one such test, putting the holes twice as far apart cut those by 30%, and the line by 0.11 eV. The hole draws much of an electron from the slab, although it lies over 4 Å above the surface. That state may be weak in a spectrum, whose main line would then lie higher.", "binding_energy_eV": {"r²SCAN": 283.09, "RPBE": 283.22, "PBEsol": 283.23}, "shifts": [{"from": "free CdMe2's C bonded to 3 H and Cd", "eV": {"r²SCAN": -1.41, "RPBE": -1.52, "PBEsol": -1.37}, "initial-state_part_in_r²SCAN_eV": 0.64, "final-state_part_in_r²SCAN_eV": -2.05}], "in_r²SCAN": {"bader_charge_without_and_with_the_hole_e": [-0.35, -1.15], "species'_gain_of_bader_electrons_with_the_hole": 0.74, "correction_for_the_hole's_images_already_included_eV": -0.26}}, {"line": "Cu 2p3/2", "atom": "Cu4", "which_is": "surface Cu bonded to 9 Cu, and to Cd of the species", "atoms_like_it_with_itself": 3, "bond_lengths_ang": {"Cu": "2.49 to 2.54", "species Cd": [2.67]}, "height_over_the_clean_face's_outermost_heavy_atom_ang": 0.0, "binding_energy_eV": {"r²SCAN": 932.7, "RPBE": 932.71, "PBEsol": 932.7}, "shifts": [{"from": "the substrate's own line", "eV": {"r²SCAN": -0.1, "RPBE": -0.1, "PBEsol": -0.11}, "initial-state_part_in_r²SCAN_eV": -0.13, "final-state_part_in_r²SCAN_eV": 0.03}], "in_r²SCAN": {"bader_charge_without_and_with_the_hole_e": [-0.07, 0.42], "range_of_the_like_atoms'_initial-state_shifts_from_this_one_eV": [-0.07, 0.09], "correction_for_the_hole's_images_already_included_eV": 0.0}}, {"line": "Cu 2p3/2", "atom": "Cu5", "which_is": "surface Cu bonded to 9 Cu, and to C of the species", "atoms_like_it_with_itself": 3, "bond_lengths_ang": {"Cu": "2.49 to 2.55", "species C": [2.21]}, "height_over_the_clean_face's_outermost_heavy_atom_ang": 0.1, "binding_energy_eV": {"r²SCAN": 932.63, "RPBE": 932.64, "PBEsol": 932.65}, "shifts": [{"from": "the substrate's own line", "eV": {"r²SCAN": -0.18, "RPBE": -0.17, "PBEsol": -0.16}, "initial-state_part_in_r²SCAN_eV": -0.2, "final-state_part_in_r²SCAN_eV": 0.02}], "in_r²SCAN": {"bader_charge_without_and_with_the_hole_e": [0.12, 0.62], "range_of_the_like_atoms'_initial-state_shifts_from_this_one_eV": [-0.03, 0.04], "correction_for_the_hole's_images_already_included_eV": 0.0}}], "agreement_of_the_functionals": {"shifts_whose_sign_they_agree_on": 4, "shifts_whose_sign_they_disagree_on": 0, "other_shifts_within_0.1_eV_of_zero_in_one_or_more": 1, "their_mean_span": "0.10 eV, or 11% of the shifts' mean size"}, "clean_face's_top_atoms'_binding_energies_in_r²SCAN_eV": ["Cu bonded to 9 Cu, 0.0 Å deep: 932.48", "Cu bonded to 12 Cu, 2.0 Å deep: 932.77"], "structure": {"about": "In Å, with z along the outward normal. The atoms with lines are numbered, and the rest of the species and the slab's nearest atoms follow.", "cell_ang": [[10.07, 0.0, 0.0], [-5.035, 8.721, 0.0], [0.0, 0.0, 21.0]], "atoms": ["Cd1 0.00 0.00 0.00", "C2 3.94 -0.77 -0.46", "C3 0.19 -0.07 2.13", "Cu4 0.11 -1.50 -2.21", "Cu5 3.90 0.67 -2.14", "H 3.92 0.24 -0.04", "H 3.08 -1.30 -0.02", "H 4.83 -1.26 -0.05", "H -0.78 -0.33 2.57", "H 0.50 0.90 2.50", "H 0.92 -0.82 2.41", "Cu 5.14 -1.49 -2.15", "Cu 2.65 -1.49 -2.13", "Cu 0.12 -2.95 -4.23", "Cu 1.40 -0.78 -4.23", "Cu -2.39 -1.49 -2.20", "Cu -1.13 -0.77 -4.27", "Cu -1.14 -3.68 -2.19", "Cu 1.37 -3.67 -2.21", "Cu 1.34 0.71 -2.22", "Cu 2.65 1.40 -4.21", "Cu -1.15 0.69 -2.23", "Cu 5.15 1.40 -4.22", "Cu 2.64 2.87 -2.21", "Cu 5.15 2.87 -2.21", "Cu 3.90 -0.77 -4.23", "Cu 6.44 0.71 -2.23", "Cu 3.90 -3.71 -2.22", "Cu -2.39 -2.95 -4.23", "Cu 2.64 -2.94 -4.22", "Cu 0.13 1.41 -4.26", "Cu 6.41 -0.78 -4.22"]}, "run_times": ["the ground state of a slab in VASP, in PBEsol and then RPBE and then r²SCAN (73 atoms): 1,716 s on 16 vCPUs (AMD EPYC).", "a core hole of a slab in VASP, in PBEsol and then RPBE and then r²SCAN, 5 runs (73 atoms): 1,431 to 2,343 s each on 16 vCPUs (AMD EPYC, Intel Xeon)."]}